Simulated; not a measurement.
{"formula": "PbSe", "space_group": "Fm-3m", "property": "point defect", "of": {"defect": "Tl on Pb's site"}, "method": {"name": "r²SCAN+rVV10 supercell at one k-point, searched from several starting structures in PBEsol, corrected for its size, and set against HSE06's band edges", "program": "VASP 6.6.1, with our DFT code for the band edges and the permittivity, and pydefect 0.10.1 for the correction", "known_error": "Twenty-four acceptors' levels were 0.26 eV from measured ones on average, and mostly too deep; formation energies were 0.5 eV off for Schottky and Frenkel pairs, nearly all in halides, and a like calculation of neutral oxygen vacancies was 0.8 eV off."}, "notes": ["Charges from +1 to −1 were calculated, in a supercell of 54 atoms whose images lie 13.0 Å apart. There, at one mean-value k-point, away from Γ, VASP relaxed eight defect structures with PBEsol, and then, with r²SCAN+rVV10, the best at each charge that the defect held. A relaxation stops, often at its first step in the second functional, once it is predicted to gain under 4 meV more in the first or 8 meV in the second, and that gain is counted. One that runs out of steps may have up to 50 meV left. The size correction (after Kumagai and Oba) uses a static permittivity of over 200.", "Spin–orbit coupling is left out, and could move a level in the 6p shell of Tl by half an eV or more, though hardly one in its 6s shell.", "Only the nearest neighbours are listed, so longer bonds may be left out.", "The remaining notes are on the crystal's structure and ground state.", "Without spin–orbit coupling, the gap in r²SCAN+rVV10 of a compound of Pb, Bi or Po can be far wider than the real one, as it is in PbTe and Bi₂Te₃.", "With spin–orbit coupling a gap in r²SCAN+rVV10 is usually too narrow, so it needn't be nearer the real one than the gap without."], "caution": "Some of these results are doubtful; see the notes after them.", "structure": {"cell": {"a": 6.14}, "sites": [["Pb", "4a", 0, 0, 0], ["Se", "4b", 0.5, 0.5, 0.5]], "relaxed_in": "r²SCAN+rVV10", "starting_structure": "a calculated one from the Materials Project"}, "values": {"host_band_gap_eV": 0.72, "stable_charges": [0, -1], "transition_levels": [{"charges": "0/-1", "above_valence_band_eV": 0.0, "below_conduction_band_eV": 0.72, "kind": "shallow acceptor"}], "formation_energy_with_fermi_level_at_valence_band_top_eV": {"0": 0.2, "-1": 0.2}, "formation_energy_with_fermi_level_in_mid_gap_eV": -0.16, "growth_for_these_energies": {"favours_the_defect": "most", "chemical_potentials_from_elements_at_0_K_eV": {"Tl": -0.74, "Pb": -1.34}, "in_equilibrium_with": ["solid TlSe from the Materials Project"]}}, "ground_state": {"method": "r²SCAN+rVV10", "program": "our DFT code", "energy_above_hull_meV_per_atom": 0, "magnetic_order": "none"}, "notes_on_the_results": {"notes": ["Aligned by the mean electrostatic potential, HSE06's valence-band top lies 0.11 eV below r²SCAN+rVV10's, and its conduction-band bottom 0.04 eV above r²SCAN+rVV10's, whose gap is 0.57 eV with the supercell's settings. Spin–orbit coupling is left out, and may narrow that gap by up to about 1 eV. Unless it is said below, a deep level stays put while those edges move, so its depth changes by that edge's shift.", "The level (0/−1) is shallow: no deeper state of its hole was found by a search that began in PBEsol, and a hydrogen-like model with a calculated band mass of 0.15 free-electron masses binds it by under 0.01 eV.", "At a charge of −1, it has 6 Se at 3.18 Å, where Pb had 6 Se at 3.07 Å.", "With the Fermi level at the valence-band top, the formation energy is 0.49 eV at a charge of +1. By these runs that charge is never stable, and in a larger cell the defect may not keep it.", "With the Fermi level less than 0.52 eV below the conduction-band bottom its energy is below zero, so it would form until it had pushed the Fermi level back.", "The remaining notes are on the crystal's structure and ground state.", "The crystal's relaxation began in space group Pnma with 8 atoms in the primitive cell, and ended within 0.03 Å of the higher symmetry of space group Fm-3m.", "An estimate puts this formula's other structure higher. It rests on a stored DFT result in our DFT code's r²SCAN+rVV10."]}, "run_times": {"this_property": ["Our DFT code, r²SCAN single point, 2 runs (2 atoms): 3 s (6×6×6 k-mesh) and 4 s (9×9×9 k-mesh) on 4 vCPUs (AMD EPYC).", "Our DFT code, r²SCAN single point with band energies, 3 runs (2 atoms, 7×7×7 k-mesh): from 3 s (bands at 73 k-points) to 4 s (bands at 4 k-points) on 4 vCPUs (AMD EPYC), summing to 10 s.", "Our DFT code, HSE06 single point (2 atoms, 6×6×6 k-mesh): 6 s on 16 vCPUs (AMD EPYC).", "Our DFT code, r²SCAN DFPT Γ-point phonons, permittivity and Born charges with their ground state (2 atoms, 9×9×9 k-mesh, further k-points of its own for the field's response): 20 s on 4 vCPUs (AMD EPYC).", "Our DFT code, r²SCAN DFPT Γ-point phonons with their ground state (2 atoms, 14×14×14 k-mesh): 7 s on 16 vCPUs (AMD EPYC).", "pydefect, finite-size charge corrections, 11 runs: 2 to 3 s each on 4 vCPUs (AMD EPYC), summing to 24 s.", "Its runs, timed or not, include those on the perfect crystal, and any on an element, but not those behind its hull of competing phases."]}}